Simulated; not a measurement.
{"formula": "MnTiS3", "space_group": "R-3", "property": "magnetocrystalline anisotropy and orbital moments", "method": {"name": "r²SCAN with spin–orbit coupling, in the projected form, by second variation", "program": "dft", "known_error": "On insulators with first-row d³ or high-spin d⁵ ions in our tests, it missed the measured anisotropy by up to 0.35 meV per magnetic atom. On eight of those in the DFT code, second variation missed by up to 0.13 meV, which was half of that crystal's measured value, and gave the wrong sign for one with a tiny anisotropy. r²SCAN has no unique form for spins that can tilt. On 60 random magnets with small cells, in the DFT code but with older PAW data and coarser k-meshes, the spin–orbit part in its multicollinear form, which we trust less, differed from the projected form's by a median of 21%, and had the other sign for 6. In the projected form, second variation came within 10% of self-consistent runs for 56 of the 58 of those that had both."}, "notes": ["The anisotropy is for 0 K, and includes the dipolar energy. We haven't tested the orbital moments against measurements.", "The remaining notes are on the crystal's structure and ground state.", "r²SCAN can choose the wrong magnetic order, or give one to a crystal that really has none."], "caution": "Some of these results are doubtful; see the notes after them.", "structure": {"cell": {"a": 6.135, "c": 17.016}, "sites": [["Mn", "6c", 0, 0, 0.153], ["Ti", "6c", 0, 0, 0.3417], ["S", "18f", -0.0126, 0.3104, 0.7482]], "relaxed_in": "r²SCAN", "starting_structure": "a calculated one from the Alexandria database"}, "values": {"anisotropy_constant_MJ_per_m3": 0.0024, "anisotropy_energy_meV_per_magnetic_atom": 0.0014, "easy_axis": "c", "direction_is_clear_of_the_known_error": false, "orbital_moments_μB": {"spins along c": {"Mn": 0.004}, "spins along a": {"Mn": 0.005}}}, "ground_state": {"method": "r²SCAN", "program": "dft", "energy_above_hull_meV_per_atom": 37, "magnetic_order": "antiferromagnetic"}, "notes_on_the_results": {"notes": ["In the calculated order, spins are opposed in all of the Mn–Mn pairs at 3.57 Å. The real crystal's pattern can be another.", "Spin–orbit coupling is added to the collinear state by second variation. In r²SCAN the spin moments within atomic spheres are Mn ±4.12 μB. Without spin–orbit coupling, and on a rough k-mesh, the gap is about 0.8 eV.", "The easy axis comes out as c. Spins at right angles to it, along a, cost 0.0014 meV per magnetic atom more, so K = 0.0024 MJ/m³. K is less than semilocal functionals usually miss by in an insulator, so which direction is easier isn't settled.", "In meV per magnetic atom, the energy along a less that along c is made of −0.0296 from spin–orbit coupling in second variation and +0.0310 from the dipolar fields between the atoms (without a sample's shape). Half the change in each element's spin–orbit energy is Mn −0.0235, Ti −0.0041, S −0.0017. That splits what two elements cause together equally between them, and would add up to the first part if second order were exact.", "Orbital moments are means over a site's atoms, projected on orthogonalised (Löwdin) atomic orbitals, in second variation, and positive where parallel to the atom's spin.", "The dipolar part is summed over the spin density of the run without spin–orbit coupling. It leaves out each atom's field on itself, taking an atom to be all the points that lie nearest to it. With touching spheres as the atoms, it would be +0.0306 meV per magnetic atom, in place of +0.0310.", "In its projected form, r²SCAN sees the spin density only along the direction that is being tested, so a tilt of the spins away from that direction has no exchange field.", "The finest k-mesh has 784 points, with a smearing of 0.05 eV. The directions are compared by their free energies at that smearing. The PAW data and the cutoff, of 528 eV, are the defaults of the DFT code.", "The remaining notes are on the crystal's structure and ground state.", "Without a U, the gap in r²SCAN of a compound with moments on an open d shell can be several times too narrow."]}, "run_times": {"this_property": ["r²SCAN single point (10 atoms, 98 k-points, spin-polarised): 9 s on 4 vCPUs (Intel Xeon).", "NumPy and SciPy, dipolar sum over the spin density: 4 s on 4 vCPUs (Intel Xeon).", "r²SCAN single point with force-theorem magnetic anisotropy, continued from the converged state, 2 runs (10 atoms, 98 k-points, spin-polarised): 27 s and 91 s (784-point k-mesh for the non-self-consistent bands) on 4 vCPUs (Intel Xeon).", "Together these used 8.7 vCPU-minutes."]}}